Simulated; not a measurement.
{"formula": "Na3Cr(BO3)(PO4)", "space_group": "P2_1/m", "property": "Bader charges", "method": {"name": "r²SCAN+U (U = 1 eV on Cr), with Bader's analysis of the density", "program": "our DFT code", "known_error": "In our tests on over 100 crystals, our DFT code's and VASP's mean charges of an element differed by 0.01 e in the median, and by about 0.3 e at most, in perchlorates, where our DFT code's match a calculation with all the electrons."}, "notes": ["Sites are numbered by element in the order of the structure's list, and are given only where an element's atoms differ by 0.05 e or more.", "A Bader charge is not an oxidation state: in a salt it's usually smaller, and in an alloy it also counts how the atoms share the space.", "Our own script averages the atoms' charges, and gives any maximum of the density on a bond between two like atoms of a non-metal or metalloid to those atoms.", "The remaining notes are on the crystal's structure and ground state.", "In our tests on oxides, the gap in r²SCAN with a U missed measured ones by 0.5 eV on average, and was about as often too wide as too narrow.", "r²SCAN+U can choose the wrong magnetic order, or give one to a crystal that really has none."], "values": {"mean_charges_e": {"Na": 0.89, "Cr": 1.91, "B": 2.39, "P": 3.88, "O": -1.55}, "charges_of_unlike_sites_e": {"O1": -1.56, "O2": -1.49, "O3": -1.55, "O4": -1.64, "O5": -1.5, "O6": -1.55}, "mean_basin_volumes_Å3": {"Na": 8.4, "Cr": 8.0, "B": 1.7, "P": 2.8, "O": 15.8}}, "structure": {"cell": {"a": 5.195, "b": 6.472, "c": 8.825, "beta": 91.57}, "sites": [["Na", "2e", 0.2379, 0.25, 0.0714], ["Na", "4f", 0.2494, 0.5044, 0.7433], ["Cr", "2e", 0.7781, 0.25, 0.6651], ["B", "2e", 0.7256, 0.25, 0.9325], ["P", "2e", 0.2818, 0.25, 0.4216], ["O", "2e", 0.1258, 0.25, 0.566], ["O", "2e", 0.5247, 0.25, 0.8236], ["O", "2e", 0.5731, 0.25, 0.464], ["O", "2e", 0.6956, 0.25, 0.082], ["O", "2e", 0.9626, 0.25, 0.8612], ["O", "4f", 0.2154, 0.0614, 0.3211]], "relaxed_in": "r²SCAN+U (U = 1 eV on Cr)", "starting_structure": "a calculated one from the Materials Project"}, "ground_state": {"method": "r²SCAN+U", "program": "our DFT code", "energy_above_hull_meV_per_atom": 17, "magnetic_order": "antiferromagnetic"}, "run_times": {"this_property": ["Our DFT code, r²SCAN+U single point with Bader charges (52 atoms, 60 k-points, spin-polarised): 1.9 min on 16 vCPUs (Intel Xeon)."]}}